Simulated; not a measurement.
{"formula": "HfTiCl6", "space_group": "P-31c", "property": "magnetic ordering temperature, exchange couplings and magnons", "method": {"name": "r²SCAN+U+rVV10 (U = 1.4 eV on Ti) fit to collinear orders' energies, with a classical Monte Carlo", "program": "The DFT code and UppASD 6.0.2", "known_error": "On oxides and fluorides with a U it was mostly too low, and came within a quarter of the measured ordering temperature for 7 of 9 in our first test but only 1 of 11 in a second, where it gave 0.1 to 2 times the measured one, and it was far too high for a ferromagnetic iodide."}, "notes": ["These values belong to the calculated collinear order, which may well not be the real one, and another order would have others.", "The couplings are from the energies of collinear orders, with the relaxed crystal held. 10 runs were made, in cells of up to 32 atoms. The k-meshes have 12 to 32 points.", "The model leaves out anisotropy, which can hold a collinear order against a small gain.", "The Curie–Weiss temperature is much rougher than an ordering temperature, and can have the wrong sign where couplings compete.", "A coupling's neighbours are the number of such pairs that an atom of its first site has, on average.", "With the same couplings, quantum spins S would have mean-field and Curie–Weiss temperatures (S + 1)/S times as large as these classical ones.", "With a U the couplings and magnons may still be too strong. Classical spins order too low, which can hide that in the temperature.", "The values leave out spin–orbit coupling.", "The remaining notes are on the crystal's structure and ground state.", "In our tests on five chlorides and bromides, the gap in r²SCAN with a U was up to 1.5 eV too narrow.", "r²SCAN+U+rVV10 can choose the wrong magnetic order, or give one to a crystal that really has none."], "caution": "Some of these results are doubtful; see the notes after them.", "structure": {"cell": {"a": 6.293, "c": 11.664}, "sites": [["Hf", "2c", "1/3", "2/3", 0.25], ["Ti", "2a", 0, 0, 0.25], ["Cl", "12i", 0.0151, 0.3444, 0.1292]], "relaxed_in": "r²SCAN+U+rVV10 (U = 1.4 eV on Ti)", "starting_structure": "a calculated one from the Open Quantum Materials Database"}, "values": {"neel_temperature_K": null, "mean_field_temperature_K": null, "curie_weiss_temperature_K": -12, "model_keeps_the_order": false, "magnon_bandwidth_meV": null, "mean_spins_with_what_they_induce_μB": {"Ti": 2.0}, "chief_couplings": [{"pair": "Ti–Ti", "distance_Å": 5.83, "neighbours": 2, "spins": "opposed", "J_meV": -0.02}, {"pair": "Ti–Ti", "distance_Å": 6.29, "neighbours": 6, "spins": "67% opposed", "J_meV": -0.5}, {"pair": "Ti–Ti", "distance_Å": 8.58, "neighbours": 6, "spins": "33% opposed", "J_meV": 0.0}]}, "ground_state": {"method": "r²SCAN+U+rVV10", "program": "dft", "energy_above_hull_meV_per_atom": 0, "magnetic_order": "antiferromagnetic"}, "notes_on_the_results": {"notes": ["They are fitted to E = −Σ J e·e over pairs of unit vectors, so a positive J favours parallel spins. There are 3 couplings, out to 8.6 Å, which take in those of longer bonds. The fit has no separate term for one bond within that reach, at 8.58 Å, so its coupling is either missing or taken in by others. The fit misses the energies by 0.00 meV per spin, where those energies span 2.1 meV per spin.", "All of one atom's couplings add up to: Ti +1.05 meV. In such a sum each counts as positive where it favours this order. In the model, parallel spins lie 2.1 meV per spin above this order, with the structure held.", "Cooled in UppASD, the model ends in a spiral or canted state, 0.25 meV per spin below this order. That gain is 32.5% of the cooled state's energy. In that state the Ti–Ti pairs at 6.29 Å that are parallel in this order have a mean cosine of −0.50, and the Ti–Ti pairs at 6.29 Å that are opposed in this order have a mean cosine of −0.50.", "In a classical Monte Carlo (UppASD) the cooled state orders at 2.4 K, against 6.0 K in mean field. Since that state isn't the collinear order that was calculated, neither of its temperatures is given as a value."]}, "run_times": {"this_property": ["r²SCAN+U+rVV10 single point, 8 runs (32 atoms, spin-polarised): from 14 s (16 k-points) to 37 s (12 k-points) on 16 vCPUs, summing to 3.2 min.", "r²SCAN+U+rVV10 single point, 2 runs (16 atoms, 32 k-points, spin-polarised): 25 to 35 s each on 4 vCPUs (Intel Xeon).", "UppASD, classical Heisenberg Monte Carlo temperature scan with the model's ground state (4 spins and 28 couplings per cell, supercells of some thousands of spins): 2.1 min on 16 vCPUs (AMD EPYC).", "Together these used 88 vCPU-minutes."]}}